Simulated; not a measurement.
{"formula": "PrBO3", "space_group": "Pnma", "property": "point defect", "of": {"defect": "Zr on Pr's site"}, "method": {"name": "r²SCAN supercell at one k-point, searched from several starting structures in PBEsol, corrected for its size, and set against HSE06's band edges", "program": "VASP 6.6.1, with our DFT code for the band edges and the permittivity, and pydefect 0.10.1 for the correction"}, "notes": ["Charges from +2 to −3 were calculated, in a supercell of 80 atoms whose images lie 10.1 Å apart. There, at one mean-value k-point, away from Γ, VASP relaxed 25 defect structures with PBEsol, and then, with r²SCAN, the best at each charge that the defect held. A relaxation stops, often at its first step in the second functional, once it is predicted to gain under 4 meV more in the first or 8 meV in the second, and that gain is counted. One that runs out of steps may have up to 50 meV left. The size correction (after Kumagai and Oba) uses a static permittivity of 11.2 to 14.6 by axis.", "Each charge's spin was chosen at a k-point that splits degenerate levels, and in PBEsol unless another came close there, so a higher one may be the true one. Only the nearest neighbours are listed, so longer bonds may be left out.", "The remaining notes are on the crystal's structure and ground state.", "Pr is calculated as trivalent, with its 4f electrons held in the core, so their moment and levels are left out. Its PAW file is pslibrary's, regenerated with an added f projector that was set by agreement with VASP.", "Pr's filled 4f level can really lie above the anions' bands, and narrow the gap greatly.", "The gap in r²SCAN is usually too narrow, unless a real 4f level lies inside it."], "caution": "Some of these results are doubtful; see the notes after them.", "structure": {"cell": {"a": 5.799, "b": 5.074, "c": 8.178}, "sites": [["Pr", "4c", 0.2428, 0.25, 0.0846], ["B", "4c", 0.0837, 0.25, 0.7384], ["O", "4c", 0.0992, 0.25, 0.5717], ["O", "8d", 0.0878, 0.0167, 0.8234]], "relaxed_in": "r²SCAN", "starting_structure": "a calculated one from the Materials Project"}, "values": {"stable_charges": null, "transition_levels": null, "formation_energy_with_fermi_level_at_valence_band_top_eV": null, "formation_energy_with_fermi_level_in_mid_gap_eV": null}, "ground_state": {"method": "r²SCAN", "program": "our DFT code", "energy_above_hull_meV_per_atom": 0, "magnetic_order_without_4f_moments": "none"}, "notes_on_the_results": {"notes": ["The band edges are HSE06's, by our DFT code, 6.3 eV apart. Aligned by the mean electrostatic potential, HSE06's valence-band top lies 0.80 eV below r²SCAN's, and its conduction-band bottom 0.31 eV above r²SCAN's, whose gap is 5.24 eV with the supercell's settings. The 4f electrons of Pr are held in the core, so any band edge, level or trapping that they would bring is left out. Unless it is said below, a deep level stays put while those edges move, so its depth changes by that edge's shift.", "The defect's levels aren't settled, since at a charge of −2 a run didn't finish or didn't settle.", "The study goes on without counting those runs of the defect, so none of the numbers below is settled. As the Fermi level rises through the gap, the defect's charge goes from +1 to 0, then −1, then −2, then −3. (+1/0) lies 4.81 eV above the valence-band top and 1.53 eV below the conduction-band bottom. (0/−1) lies 5.52 eV above the valence-band top and 0.82 eV below the conduction-band bottom. (−1/−2) lies 5.62 eV above the valence-band top and 0.73 eV below the conduction-band bottom. (−2/−3) lies 5.90 eV above the valence-band top and 0.44 eV below the conduction-band bottom.", "At a charge of +1, it has 7 O at 2.12 to 2.43 Å, where Pr had 9 O at 2.43 to 2.70 Å (of which 2 O are now 3.14 to 3.19 Å away), and lies 0.3 Å off the site. At a charge of 0, with one unpaired electron and 93% of the atoms' spin on one Zr, it has 8 O at 2.26 to 2.63 Å, where Pr had 9 O at 2.43 to 2.70 Å (of which 1 O is now 2.97 Å away). At a charge of −1, it has 7 O at 2.09 to 2.61 Å and 2 B at 2.32 to 2.52 Å, where Pr had 9 O at 2.43 to 2.70 Å (of which 2 O are now 3.06 Å away), and lies 0.5 Å off the site. At a charge of −2, with one unpaired electron and 82% of the atoms' spin on one Zr, it has 5 O at 2.08 to 2.50 Å and 2 B at 2.33 to 2.46 Å, where Pr had 9 O at 2.43 to 2.70 Å (of which 4 O are now 2.99 to 3.39 Å away), and lies 0.8 Å off the site. At a charge of −3, it has 5 O at 2.08 to 2.61 Å and 2 B at 2.33 to 2.45 Å, where Pr had 9 O at 2.43 to 2.70 Å (of which 4 O are now 3.18 to 3.70 Å away), and lies 1.1 Å off the site.", "Formation energy, not settled: 0.81 eV with the Fermi level in mid-gap (−2.37 eV at the valence-band top and 0.46 eV at the conduction-band bottom), under the conditions of growth that favour the defect most, with chemical potentials, counted from the elements at 0 K, of −2.75 eV for Zr and −3.44 eV for Pr, in equilibrium with solid Pr₂B₄O₉ (structure by analogy), solid ZrB₂ from the Materials Project and solid ZrO₂ from the Materials Project. Where the energy is below zero, the defect would form until it had moved the Fermi level. The competing phases have Pr only as trivalent, so a real phase with another valence could raise the defect's least cost.", "At a charge of 0 the defect can capture a hole from the valence-band top, which frees 4.81 eV. Its luminescence isn't settled, since its levels aren't, so these numbers are only for information. The atoms then move, by 4.5 amu^½ Å in mass-weighted distance, and give 1.23 eV to phonons, so the emission peaks at 3.58 eV. Of that relaxation, 0.45 eV is the correction for the cell's size, mostly for the ions' polarisation beyond it. The motion and its forces are only those within the cell. By the forces that set off that motion, the phonons' mean energy is 67 meV, and so the Huang–Rhys factor is 18. That makes the band 0.68 eV wide at half its height in the cold, and 0.73 eV at 300 K. The two states' parabolas cross 2.6 eV up, which is the classical barrier to capture without light. Any error in HSE06's gap passes into these energies.", "At a charge of −2 at least one starting structure didn't settle, or rearranged the whole cell, and is left out. Where Zr has a partly filled d or f shell, its levels are less sure, since r²SCAN misplaces such a shell.", "The remaining notes are on the crystal's structure and ground state.", "Only estimates put some other structures of this formula higher, so one may still be lower. They rest on stored DFT results in VASP's r²SCAN, shifted by a fit to the scale of our DFT code's r²SCAN. Only the shift depends on structures that a learned potential relaxed."], "on_the_method": {"known_error": "Twenty donors' levels were 0.15 eV from measured ones on average, but the seven deeper than 0.1 eV were 0.4 off and the worst 1.4; formation energies were 0.5 eV off for Schottky and Frenkel pairs, nearly all in halides, and a like calculation of neutral oxygen vacancies was 0.8 eV off."}}, "run_times": {"this_property": ["Our DFT code, r²SCAN single point (20 atoms, 36 k-points): 9 s on 4 vCPUs (AMD EPYC).", "Our DFT code, HSE06 single point with band energies (20 atoms, 24 k-points, bands at 1 k-point): 40 s on 16 vCPUs (AMD EPYC).", "Our DFT code, r²SCAN single point with band energies (20 atoms, 90 k-points, bands at 4 k-points): 12 s on 4 vCPUs (AMD EPYC).", "Our DFT code, r²SCAN DFPT Γ-point phonons, permittivity and Born charges with their ground state (20 atoms, 36 k-points, 144-point k-mesh for the field's response in a reduced basis): 3.3 min on 16 vCPUs (AMD EPYC).", "pydefect, finite-size charge corrections, 28 runs: 2 to 4 s each on 4 vCPUs, summing to 73 s.", "Its runs, timed or not, include those on the perfect crystal, and any on an element, but not those behind its hull of competing phases."]}}